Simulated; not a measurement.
{"material": "amorphous SiO₂/largely crystalline HfO₂ with an oxide layer of 75% Nd and 25% Dy", "family": "dipole layers between amorphous silica and largely crystalline hafnia", "design": {"dopant": "Dy", "codopant": "Nd", "share": 75}, "added_cations_1e14_per_cm2": {"Dy": 1.81, "Nd": 5.44}, "method": "Learned potentials made this structure. NEP89 quenched the two films, and PET-MAD relaxed them, and then, with every mass set to 25 u, melted the middle of the stack at 5000 K, held it at 3200 K for 4.5 ps, cooled it to 1400 K in 9 ps and then to 100 K, and relaxed it. r²SCAN in our DFT code at 500 eV (PAW, Γ point, dipole correction) then relaxed it for up to 12 steps, towards 0.12 eV/Å. Atoms tagged 0 stayed where the potentials put them, and those tagged 2 moved as one body. The undoped stacks' and crystalline oxides' values were calculated beforehand in our DFT code, with the same PAW files. A threshold shift is the vacuum step of a blank, which is the same stack with a layer of HfO₂, less this stack's. The learned potential is poor for open 4f shells, so it melted Y in place of Dy, and only the DFT relaxation tells the two apart. There Dy is trivalent, with its 4f electrons held in the core, so their levels are left out of the gap. The learned potential is poor for open 4f shells, so it melted La in place of Nd, and only the DFT relaxation tells the two apart. There Nd is trivalent, with its 4f electrons held in the core, so their levels are left out of the gap.", "check_against_measurements": "This method missed its check: for six elements, differences between mean shifts were 0.32 V off, where 0.25 was allowed and predicting no change gives 0.44. That supports a large change's direction, and not its size. The other quantities are unchecked. Measured with Dy alone, in other stacks: about −0.25 V from a 1 nm cap, of which an unknown share reached the interface (Van Elshocht et al., Journal of Vacuum Science and Technology B 27, 209, 2009). No measured shift was compared for Nd.", "limits": "There is no silicon channel, gate metal or fixed charge, and the layer was put at the interface by hand. The potentials have no explicit long-range electrostatics. PET-MAD's energies favour large dipoles more than r²SCAN's do, so it probably exaggerates differences between layers. The slab's free faces can set its gap. The melt's height is fixed by an assumed volume for each oxide, which the added thickness mostly repeats.", "note": "This is one small glass. Its step scatters from glass to glass by 0.6 to 1.2 V, depending on the layer, so only the mean of many is a prediction. A state's shares are as our DFT code divides it among the atoms, and another division would give other shares.", "caution": "Some of these results are doubtful; see the notes after them.", "zero_of_the_shifts": "The blank only adds HfO₂ to HfO₂, which should shift nothing, yet its vacuum step lies 0.26 ± 0.05 V from that of the stack with no layer, for an unknown cause. So the zero of these shifts is unsure by about that much, and those from the blank were mostly more negative than the measured ones.", "threshold_shift_of_all_cells_V": {"mean": -0.584, "standard_error": 0.072, "cells": 128, "mean_from_the_stack_with_no_layer": -0.319}, "r2SCAN": {"vacuum_step_hafnia_less_silica_eV": -1.589, "slab_gap_eV": 4.05, "highest_filled_state_shares": {"O": 0.96, "Si": 0.03, "Hf": 0.0, "Nd": 0.01, "Dy": 0.0}, "lowest_empty_state_shares": {"O": 0.39, "Si": 0.0, "Hf": 0.6, "Nd": 0.0, "Dy": 0.0}, "threshold_shift_V": -0.236, "largest_force_left_eV_per_angstrom": 0.083, "dopants": {"Dy": {"effective_coordination_number": 5.35, "oxygen_bond_angstrom": 2.268, "share_of_its_oxygens_on_Si": 0.58, "share_of_its_oxygens_on_Hf": 0.42}, "Nd": {"effective_coordination_number": 4.7, "oxygen_bond_angstrom": 2.357, "share_of_its_oxygens_on_Si": 0.56, "share_of_its_oxygens_on_Hf": 0.48}}, "Si_O_Si_bridges": 39, "oxygens_on_one_Si": 18, "O_O_bonds": 0}, "structure_from_the_learned_potentials": {"cell_angstrom": [10.5, 10.5, 29.0], "elements": "O Si O O O O O O Si Si O O O Si O O O Si O O Si O O O Si Si O Si Si Si Si O O O O O O Si Si O Si O Si O O O O O Si Si O O O Si O O O Si O O Si O Si O O Si Si O O O O O Hf O O O Hf O O O O O O O O O Hf O Hf O O O O O O O Hf O O O O O Hf O Hf O O O Hf O Hf Hf Hf O O O Hf O Hf Hf O O O Hf Hf O Hf O Hf O O Hf O O O Hf O Hf Hf Hf O Hf O O O O Nd O Dy O O O O Dy Nd Nd O O O Nd O Nd O Nd", "tags": "11000011000111110101000110110001100010001001010111000100100101010110100021211122221122221212212211122111121222221212111121122122212211111212211111111111111111111111", "positions_angstrom": [[9.471, 3.609, 12.1], [0.593, 1.379, 9.013], [7.84, 9.416, 5.48], [8.157, 5.403, 7.27], [1.144, 0.239, 5.727], [3.814, 4.537, 5.468], [10.24, 0.124, 12.213], [6.693, 0.808, 9.567], [5.002, 1.686, 6.003], [2.759, 5.348, 6.43], [5.724, 2.92, 5.257], [4.737, 9.683, 12.354], [4.283, 10.239, 9.395], [5.919, 8.617, 12.006], [6.243, 8.77, 10.361], [7.492, 1.916, 16.569], [7.448, 3.324, 8.778], [10.228, 4.002, 10.747], [1.737, 1.59, 7.849], [2.796, 6.101, 12.756], [8.158, 5.497, 5.642], [0.932, 2.723, 5.529], [3.029, 6.828, 5.849], [9.331, 4.879, 9.677], [4.155, 6.529, 13.571], [9.995, 9.21, 8.533], [10.146, 8.875, 10.125], [8.226, 7.071, 16.43], [6.322, 9.556, 6.046], [4.019, 7.942, 6.464], [8.679, 4.283, 8.32], [5.129, 5.533, 9.845], [1.108, 4.808, 11.11], [1.177, 5.092, 6.329], [6.14, 9.698, 7.664], [0.122, 8.522, 5.484], [1.909, 9.17, 11.708], [4.744, 5.787, 8.326], [5.435, 4.437, 5.711], [9.903, 0.354, 8.582], [0.602, 9.836, 11.102], [5.652, 0.36, 5.386], [0.051, 3.935, 6.107], [6.269, 4.293, 11.835], [9.838, 3.474, 7.502], [5.145, 2.852, 9.915], [8.956, 8.503, 7.52], [1.371, 0.504, 10.156], [2.271, 4.648, 12.236], [6.265, 2.218, 8.887], [4.578, 7.365, 7.901], [5.369, 8.294, 5.633], [9.338, 4.465, 5.153], [7.02, 1.655, 15.032], [8.583, 6.984, 5.242], [2.973, 9.179, 6.374], [0.166, 2.677, 9.861], [1.333, 9.26, 6.331], [5.412, 1.902, 7.548], [3.6, 3.942, 11.496], [9.041, 8.372, 5.898], [7.318, 8.684, 12.793], [1.845, 1.586, 6.23], [7.771, 8.497, 15.881], [5.596, 4.886, 7.274], [5.072, 4.229, 10.822], [5.832, 9.9, 9.247], [3.397, 1.702, 5.82], [3.762, 7.704, 14.659], [3.217, 5.222, 8.013], [0.969, 8.95, 7.888], [6.674, 5.241, 5.013], [6.49, 7.735, 23.561], [4.786, 5.221, 14.279], [10.446, 5.997, 23.934], [4.012, 4.08, 18.232], [5.332, 0.443, 19.755], [5.721, 0.657, 15.12], [2.388, 9.493, 23.982], [5.193, 9.484, 23.931], [2.706, 4.238, 22.158], [10.487, 4.248, 21.971], [1.474, 2.614, 20.136], [7.147, 1.015, 19.411], [2.388, 5.987, 23.975], [7.962, 0.738, 22.17], [6.488, 0.736, 23.558], [7.634, 9.489, 23.987], [0.185, 4.18, 19.823], [10.493, 0.74, 21.974], [0.373, 0.482, 14.968], [10.438, 2.5, 23.925], [2.712, 0.738, 22.166], [0.956, 8.301, 14.445], [5.243, 7.73, 21.972], [7.965, 7.743, 22.177], [1.15, 0.361, 16.737], [3.854, 5.856, 20.234], [4.461, 0.955, 18.086], [5.236, 4.234, 21.965], [2.382, 2.492, 23.976], [9.127, 6.112, 15.433], [2.866, 2.241, 18.548], [1.832, 0.452, 18.83], [7.835, 5.626, 18.768], [10.495, 7.754, 21.982], [2.416, 1.985, 16.589], [7.959, 4.244, 22.164], [3.826, 5.987, 22.448], [7.629, 2.489, 23.976], [9.077, 5.993, 22.46], [1.238, 4.241, 23.554], [2.693, 5.602, 18.339], [5.242, 0.731, 21.97], [10.169, 3.41, 15.306], [5.191, 5.98, 23.926], [4.826, 7.737, 19.707], [6.911, 3.792, 18.98], [1.964, 7.929, 16.003], [10.433, 4.802, 16.484], [5.187, 2.488, 23.923], [3.986, 9.435, 20.394], [0.76, 8.872, 17.291], [1.244, 7.743, 23.564], [1.239, 0.742, 23.559], [3.622, 7.412, 18.029], [3.828, 9.488, 22.453], [7.634, 5.986, 23.985], [9.072, 2.493, 22.451], [5.913, 9.098, 18.748], [10.444, 9.501, 23.945], [3.823, 2.488, 22.446], [4.305, 2.419, 20.26], [6.263, 6.203, 19.799], [9.607, 9.717, 20.292], [8.213, 2.206, 18.333], [1.298, 5.911, 19.701], [6.484, 4.237, 23.553], [0.195, 0.919, 19.901], [9.081, 9.493, 22.465], [2.713, 7.74, 22.169], [5.209, 4.276, 19.886], [9.354, 2.534, 20.248], [9.206, 5.828, 20.278], [6.346, 3.045, 14.494], [1.853, 3.645, 13.421], [3.614, 0.985, 11.022], [5.295, 7.113, 12.52], [10.363, 2.151, 13.564], [6.979, 6.154, 16.95], [1.335, 3.979, 18.025], [9.975, 1.171, 17.981], [9.297, 4.192, 18.102], [2.776, 9.573, 13.598], [0.096, 7.916, 19.464], [7.088, 4.991, 13.709], [9.137, 7.011, 17.826], [3.096, 1.198, 13.314], [8.277, 1.17, 14.141], [5.281, 9.462, 16.501], [2.889, 9.79, 15.988], [9.144, 9.384, 14.003], [1.656, 5.994, 16.557], [3.831, 2.728, 14.728]]}, "structure_after_r2SCAN": {"cell_angstrom": [10.5, 10.5, 29.0], "elements": "O Si O O O O O O Si Si O O O Si O O O Si O O Si O O O Si Si O Si Si Si Si O O O O O O Si Si O Si O Si O O O O O Si Si O O O Si O O O Si O O Si O Si O O Si Si O O O O O Hf O O O Hf O O O O O O O O O Hf O Hf O O O O O O O Hf O O O O O Hf O Hf O O O Hf O Hf Hf Hf O O O Hf O Hf Hf O O O Hf Hf O Hf O Hf O O Hf O O O Hf O Hf Hf Hf O Hf O O O O Nd O Dy O O O O Dy Nd Nd O O O Nd O Nd O Nd", "tags": "11000011000111110101000110110001100010001001010111000100100101010110100021211122221122221212212211122111121222221212111121122122212211111212211111111111111111111111", "positions_angstrom": [[9.497, 3.576, 12.084], [0.602, 1.369, 9.014], [7.84, 9.416, 5.48], [8.157, 5.403, 7.27], [1.144, 0.239, 5.727], [3.814, 4.537, 5.468], [10.286, 0.049, 12.198], [6.703, 0.793, 9.559], [5.002, 1.686, 6.003], [2.759, 5.348, 6.43], [5.724, 2.92, 5.257], [4.75, 9.73, 12.266], [4.277, 10.229, 9.352], [5.931, 8.638, 11.95], [6.237, 8.735, 10.309], [7.436, 1.811, 16.432], [7.448, 3.324, 8.778], [10.251, 3.992, 10.739], [1.737, 1.59, 7.849], [2.832, 6.109, 12.727], [8.158, 5.497, 5.642], [0.932, 2.723, 5.529], [3.029, 6.828, 5.849], [9.358, 4.87, 9.671], [4.201, 6.519, 13.535], [9.995, 9.21, 8.533], [10.16, 8.853, 10.11], [8.161, 6.972, 16.236], [6.322, 9.556, 6.046], [4.019, 7.942, 6.464], [8.679, 4.283, 8.32], [5.109, 5.507, 9.844], [1.144, 4.777, 11.116], [1.177, 5.092, 6.329], [6.14, 9.698, 7.664], [0.122, 8.522, 5.484], [1.958, 9.097, 11.618], [4.744, 5.787, 8.326], [5.435, 4.437, 5.711], [9.903, 0.354, 8.582], [0.644, 9.79, 11.07], [5.652, 0.36, 5.386], [0.051, 3.935, 6.107], [6.346, 4.3, 11.772], [9.838, 3.474, 7.502], [5.141, 2.811, 9.931], [8.956, 8.503, 7.52], [1.395, 0.497, 10.154], [2.307, 4.643, 12.243], [6.271, 2.204, 8.886], [4.578, 7.365, 7.901], [5.369, 8.294, 5.633], [9.338, 4.465, 5.153], [6.942, 1.533, 14.901], [8.583, 6.984, 5.242], [2.973, 9.179, 6.374], [0.19, 2.667, 9.859], [1.333, 9.26, 6.331], [5.412, 1.902, 7.548], [3.65, 3.911, 11.547], [9.041, 8.372, 5.898], [7.329, 8.735, 12.714], [1.845, 1.586, 6.23], [7.723, 8.41, 15.718], [5.596, 4.886, 7.274], [5.104, 4.206, 10.821], [5.823, 9.894, 9.235], [3.397, 1.702, 5.82], [3.789, 7.685, 14.634], [3.217, 5.222, 8.013], [0.969, 8.95, 7.888], [6.674, 5.241, 5.013], [6.486, 7.67, 23.392], [4.813, 5.199, 14.231], [10.442, 5.932, 23.765], [3.983, 4.025, 18.07], [5.328, 0.367, 19.589], [5.656, 0.526, 14.994], [2.384, 9.428, 23.812], [5.189, 9.42, 23.761], [2.703, 4.173, 21.988], [10.484, 4.184, 21.802], [1.462, 2.572, 19.971], [7.146, 0.923, 19.259], [2.385, 5.922, 23.806], [7.959, 0.674, 22.001], [6.485, 0.671, 23.388], [7.631, 9.424, 23.818], [0.168, 4.126, 19.65], [10.49, 0.675, 21.805], [0.246, 0.419, 14.938], [10.435, 2.435, 23.756], [2.709, 0.673, 21.997], [0.909, 8.275, 14.341], [5.24, 7.665, 21.803], [7.962, 7.678, 22.007], [1.124, 0.282, 16.636], [3.821, 5.79, 20.065], [4.444, 0.856, 17.921], [5.232, 4.17, 21.795], [2.379, 2.427, 23.807], [9.029, 5.996, 15.219], [2.858, 2.185, 18.396], [1.83, 0.41, 18.695], [7.789, 5.521, 18.582], [10.492, 7.689, 21.812], [2.4, 1.925, 16.435], [7.956, 4.179, 21.995], [3.823, 5.922, 22.278], [7.626, 2.424, 23.807], [9.074, 5.928, 22.291], [1.235, 4.176, 23.385], [2.666, 5.557, 18.166], [5.238, 0.666, 21.8], [10.072, 3.327, 15.196], [5.188, 5.916, 23.757], [4.81, 7.669, 19.536], [6.88, 3.703, 18.834], [1.921, 7.868, 15.878], [10.398, 4.735, 16.322], [5.184, 2.423, 23.754], [3.982, 9.366, 20.231], [0.754, 8.778, 17.237], [1.241, 7.678, 23.395], [1.236, 0.677, 23.39], [3.618, 7.362, 17.856], [3.825, 9.423, 22.284], [7.631, 5.921, 23.816], [9.069, 2.428, 22.282], [5.907, 9.02, 18.59], [10.441, 9.436, 23.776], [3.819, 2.424, 22.277], [4.295, 2.345, 20.087], [6.232, 6.127, 19.614], [9.602, 9.651, 20.14], [8.187, 2.123, 18.171], [1.258, 5.887, 19.511], [6.481, 4.172, 23.383], [0.18, 0.85, 19.746], [9.078, 9.428, 22.296], [2.71, 7.676, 22.0], [5.177, 4.212, 19.715], [9.342, 2.47, 20.088], [9.166, 5.777, 20.093], [6.23, 2.916, 14.394], [1.887, 3.677, 13.459], [3.625, 0.983, 10.971], [5.304, 7.154, 12.495], [10.39, 2.064, 13.473], [6.929, 6.04, 16.768], [1.313, 3.93, 17.866], [9.95, 1.087, 17.843], [9.269, 4.108, 17.935], [2.815, 9.534, 13.496], [-0.063, 7.794, 19.278], [7.075, 4.861, 13.735], [9.102, 6.898, 17.61], [2.955, 1.165, 13.21], [8.219, 1.094, 14.01], [5.148, 9.393, 16.409], [2.834, 9.734, 15.875], [9.11, 9.382, 13.936], [1.631, 5.923, 16.373], [3.777, 2.671, 14.619]]}, "notes_on_the_results": {"known_limit": "Where our DFT code holds a lanthanide's 4f shell in the core, it uses pslibrary's PAW files with an added f projector. That projector was set by agreement with VASP, so a repeat in VASP isn't wholly independent. "}, "run_times": ["melt and quench of 2 cells with the learned potential PET-MAD, 64 runs (164 atoms): 2,217 to 6,336 s each on 4 vCPUs (AMD EPYC, Intel Xeon).", "r²SCAN relaxation in our DFT code, 128 runs (164 atoms): 153 to 1,060 s each on 16 vCPUs (AMD EPYC, Intel Xeon).", "HSE06 single point in our DFT code, 4 runs (164 atoms): 430 to 1,171 s each on 16 vCPUs (AMD EPYC, Intel Xeon)."]}